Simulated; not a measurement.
{"formula": "Cs2RuO4", "space_group": "Pnma", "property": "effective masses", "method": {"name": "r²SCAN without spin–orbit coupling or phonons, as the bare bands' conductivity masses, averaged over each edge's carriers at 300 K", "program": "The DFT code and BoltzTraP2 26.3.1", "known_error": "We have no test on magnets or on bands as narrow as its electrons' and holes', whose masses depend strongly on the functional, and whose real carriers often hop as small polarons."}, "notes": ["A carrier's mass is the harmonic mean over directions.", "The distance to the next band is the least at one k-point, among the states within 0.1 eV of the edge.", "The masses are averaged over magnetic domains.", "The moments are held in their order, which a real crystal may have lost at 300 K. Another order, even of nearly the same energy, can halve or double a heavy mass.", "Values are capped at 50 mₑ. A heavier mass is only rough, and the interpolation's noise can make it far too light.", "The remaining notes are on the crystal's structure and ground state.", "r²SCAN can choose the wrong magnetic order, or give one to a crystal that really has none."], "caution": "Some of these results are doubtful; see the notes after them.", "values": {"electron_mass_mₑ": 25, "electron_masses_by_direction_mₑ": {"along a": 12, "along b": 34, "along c": "over 50"}, "electron_density_of_states_mass_mₑ": 16, "effective_density_of_conduction_states_at_300_K_per_cm3": 1.6e+21, "distance_to_the_next_conduction_band_of_its_spin_eV": 0.0, "hole_mass_mₑ": "over 50", "hole_masses_by_direction_mₑ": {"along a": 47, "along b": "over 50", "along c": "over 50"}, "hole_density_of_states_mass_mₑ": 23, "effective_density_of_valence_states_at_300_K_per_cm3": 2.8e+21, "distance_to_the_next_valence_band_of_its_spin_eV": 0.0}, "structure": {"cell": {"a": 8.529, "b": 6.462, "c": 11.503}, "sites": [["Cs", "4c", 0.0105, 0.25, 0.2033], ["Cs", "4c", 0.3351, 0.25, 0.914], ["Ru", "4c", 0.2749, 0.25, 0.5787], ["O", "4c", 0.2029, 0.25, 0.4334], ["O", "4c", 0.4815, 0.25, 0.5826], ["O", "8d", 0.1986, 0.0261, 0.6477]], "relaxed_in": "r²SCAN", "starting_structure": "a calculated one from the Materials Project"}, "ground_state": {"method": "r²SCAN", "program": "dft", "energy_above_hull_meV_per_atom": 0, "magnetic_order": "antiferromagnetic"}, "notes_on_the_results": {"notes": ["Electrons: 11.9 mₑ along a, 34.2 along b and 180 along c, with a harmonic mean of 25.2. Their density-of-states mass, with all bands and valleys, is 16.0 mₑ. Two bands of one spin meet at the edge.", "Holes: 47.3 mₑ along a, 55 along b and 70 along c, with a harmonic mean of 56. Their density-of-states mass, with all bands and valleys, is 23.3 mₑ. Two bands of one spin meet at the edge.", "The gap of these bands, 1.38 eV, is well under HSE06's, 2.70, so their edges may be other states than the real ones, or have other shapes.", "The magnetic cell is twice as large as the crystal's primitive cell. That folds the bands, so the next band can be the same one, brought from another wavevector.", "The interpolation failed our checks on a uniform k-mesh of 54 points, so these masses are from one of 120, with any finer points near the band edges.", "The remaining notes are on the crystal's structure and ground state.", "Without a U, the gap in r²SCAN of a compound with moments on an open d shell can be several times too narrow.", "The ground state leaves out spin–orbit coupling, which is strong on Ru, and can change or remove the moments, and with them the order and any gap."]}, "run_times": {"this_property": ["r²SCAN single point with band energies, 10 runs (56 atoms, 36 k-points, spin-polarised): from 40 s (bands at 1 k-point) to 9.5 min (bands at 320 k-points) on 16 vCPUs (AMD EPYC), summing to 51 min.", "BoltzTraP2, band interpolation and Boltzmann transport, 2 runs (56 atoms, 32 bands): 5 s (42 irreducible k-points) and 5 s (277 irreducible k-points) on 4 vCPUs (Intel Xeon).", "Together these used 14 vCPU-hours."]}}